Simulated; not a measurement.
{"formula": "Pd2PtZn", "space_group": "P4/mmm", "property": "relaxed structure and formation energy", "method": {"name": "r²SCAN", "program": "dft", "known_error": "On alloys and other crystals with few anions or none in our tests, it missed measured formation enthalpies by 0.05 eV per atom and volumes by 1.5% on average. Its competing phases and elements may have used any of our builds. Put on one zero, their energies agreed within 0.13 meV per atom in nine of ten, but about one magnetic run in fifty ended in another state."}, "notes": ["A learned potential took the relaxation's first steps, and DFT finished it. No distortion of lower symmetry was looked for, except any that an order of spins or orbitals brings, so the crystal may be unstable against one.", "The values with spin–orbit coupling rest on a further run, with no atom moved. All the others leave it out.", "The hull is built from a list of measured and predicted phases of these elements, in the same method. Most of those were relaxed by a learned potential and then loosely by DFT, which in a few left the potential's cell as it was.", "In our tests the cohesive energies of 22 transition metals missed by 0.4 eV per atom on average, and a compound carries its elements' errors in proportion.", "The states at the Fermi level are averaged over about 0.1 eV.", "The formation energy is relative to fcc Pd (ferromagnetic in r²SCAN, unlike the real metal; the moments lower that metal by about 10 meV per Pd atom), fcc Pt and hcp Zn.", "Our list of phases has no other structure of this formula, so none was compared."], "structure": {"cell": {"a": 2.812, "c": 7.315}, "sites": [["Pd", "2g", 0, 0, 0.2717], ["Pt", "1c", 0.5, 0.5, 0], ["Zn", "1d", 0.5, 0.5, 0.5]], "relaxed_in": "r²SCAN", "before_relaxation": {"source": "a calculated one from the Alexandria database", "space_group": "P4/mmm", "cell": {"a": 2.832, "c": 7.428}, "sites": [["Pd", "2g", 0, 0, 0.2693], ["Pt", "1c", 0.5, 0.5, 0], ["Zn", "1d", 0.5, 0.5, 0.5]]}}, "values": {"formation_energy_eV_per_atom": -0.342, "energy_above_hull_meV_per_atom": 35, "cohesive_energy_eV_per_atom": 4.18, "band_gap_eV": 0.0, "states_at_fermi_level_per_eV_per_atom": 0.5, "unenhanced_sommerfeld_coefficient_mJ_per_K2_per_mol_of_atoms": 1.18, "density_g_per_cm3": 13.59, "volume_Å3_per_atom": 14.46, "magnetic_order": "none", "formation_energy_with_spin_orbit_eV_per_atom": -0.34, "band_gap_with_spin_orbit_eV": 0.0, "states_at_fermi_level_with_spin_orbit_per_eV_per_atom": 0.48, "dimensions_of_bonding": 3, "is_polar": false, "nearest_neighbours_Å": {"Pd–Zn": 2.6, "Pd–Pt": 2.81}, "neighbours": {"Pd": "4 Zn at 2.60 Å, 4 Pt at 2.81 Å and 4 Pd at 2.81 Å [cuboctahedron]", "Pt": "8 Pd at 2.81 Å and 4 Pt at 2.81 Å [cuboctahedron]", "Zn": "8 Pd at 2.60 Å and 4 Zn at 2.81 Å [cuboctahedron]"}, "shortest_distances_of_other_pairs_Å": {"Pt–Zn": 3.66}, "lowest_mixture_of_other_formulas": [{"formula": "Pd2Zn", "space_group": "Pnma", "share_of_atoms": 0.5, "formation_energy_eV_per_atom": -0.48, "structure_is_from": "the Materials Project"}, {"formula": "Pd2Pt3Zn", "space_group": "Fddd", "share_of_atoms": 0.5, "formation_energy_eV_per_atom": -0.274, "structure_is_by_analogy": true}], "energy_above_that_mixture_meV_per_atom": 35}, "notes_on_the_results": {"notes": ["No lower state came from starting with parallel or opposed spins."]}, "run_times": {"relaxation_and_ground_state": ["The learned potential PET-MAD, first guess at the structure, which DFT may not use (4 atoms): 11 s on 4 vCPUs (Intel Xeon).", "r²SCAN single point, 11 runs: from 6 s (4 atoms, 588 k-points, light settings) to 19 s (8 atoms, 400 k-points, spin-polarised, light settings) on 4 vCPUs, summing to 1.9 min.", "r²SCAN relaxation (4 atoms, 845 k-points, 5 steps): 11 s on 4 vCPUs (AMD EPYC).", "r²SCAN relaxation (4 atoms, 3,468 k-points, 7 steps): 12 s on 16 vCPUs (AMD EPYC).", "r²SCAN single point with band energies (4 atoms, 768 k-points, bands at 333 k-points): 11 s on 4 vCPUs (AMD EPYC).", "r²SCAN single point with density of states (4 atoms, 3,200 k-points): 19 s on 4 vCPUs (AMD EPYC).", "r²SCAN+SOC single point with density of states (4 atoms, 3,200 k-points): 19 s on 16 vCPUs (AMD EPYC).", "Together these used 19 vCPU-minutes."]}}